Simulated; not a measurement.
{"formula": "Ag2HgAuI6", "space_group": "P1", "property": "Mössbauer parameters", "of": {"nucleus": "197Au"}, "method": {"name": "r²SCAN+rVV10", "program": "dft", "known_error": "Those of linear gold(I) were 11 to 38% too small, and those of square-planar gold(III) up to 1.9 mm/s off, most of all where the measured one is near zero. These runs use the DFT code's usual PAW data, as the ground state did."}, "notes": ["The hyperfine field rests on the calculated magnetic order, leaves out its orbital and dipolar parts, which can be as large, and isn't given as a value. It has hardly been tested at this nucleus, and may be several times off.", "Spin–orbit coupling is left out, which can move the gradients at and beside Hg, Au and I. In our tests it moved some heavy elements' by next to nothing, and Bi's in Bi₂Se₃ by over half.", "The gradients are those of the magnetic state, whose order, uneven filling of the orbitals or slight distortion can give a site a gradient or an asymmetry that the structure's symmetry forbids.", "The remaining notes are on the crystal's structure and ground state.", "r²SCAN+rVV10 can choose the wrong magnetic order, or give one to a crystal that really has none."], "caution": "The crystal's structure or ground state is in some doubt; see the notes after the results.", "structure": {"cell": {"a": 7.484, "b": 7.454, "c": 7.285, "alpha": 72.34, "beta": 66.71, "gamma": 72.79}, "sites": [["Ag", "1a", 0, 0, 0], ["Ag", "1a", 0.4112, 0.428, 0.6978], ["Hg", "1a", 0.5841, 0.8249, 0.8611], ["Au", "1a", 0.1457, 0.3732, 0.2875], ["I", "1a", 0.0394, 0.6198, -0.0509], ["I", "1a", 0.2725, 0.1425, 0.6274], ["I", "1a", 0.3634, 0.617, 0.2637], ["I", "1a", 0.5873, 0.1246, 0.0003], ["I", "1a", 0.7222, 0.6305, 0.5608], ["I", "1a", 0.9191, 0.1257, 0.3515]], "relaxed_in": "r²SCAN+rVV10", "starting_structure": "a calculated one from the Alexandria database"}, "values": {"sites": {"Au": {"isomer_shift_mm_per_s": null, "quadrupole_splitting_mm_per_s": -1.56, "Vzz_1e21_V_per_m2": -13.8, "asymmetry": 0.66, "Vzz_axis": "towards a neighbouring I", "contact_hyperfine_field_T": null}}}, "ground_state": {"method": "r²SCAN+rVV10", "program": "dft", "energy_above_hull_meV_per_atom": 58, "magnetic_order": "antiferromagnetic"}, "notes_on_the_results": {"notes": ["The parameters are for atoms at rest. Velocities are for the γ ray of 77.3 keV. The splitting has the sign of eQVzz, for the ground level's tabulated quadrupole moment Q of +547 mb (Stone, IAEA, INDC(NDS)-0833, 2021).", "At Au the isomer shift comes out as −1.12 mm/s.", "At Au the calculation gives a contact hyperfine field of size 31.9 T.", "By Löwdin's projections in the DFT code, Au's d orbitals hold 9.66 electrons, and dxy + dx²−y² − (dxz + dyz)/2 − dz² is +0.16, with z along the axis of Vzz. These counts move charge from anions to cations, so they compare only between sites with like neighbours, and to about 0.03 electron. A positive imbalance makes Vzz more positive, but uneven p orbitals, which aren't counted, often outweigh it.", "The isomer shift is against a source in Pt, from the density at the nucleus by a straight line that is fitted to the measured shifts of 12 sites. It misses those by nearly a fifth of their range, so the shift isn't given as a value.", "The remaining notes are on the crystal's structure and ground state.", "The crystal's relaxation moved far from the starting structure.", "The ground state's band edges weren't searched for again with spin–orbit coupling, so its gap with that may be too wide.", "In r²SCAN+rVV10, a gap as narrow as this crystal's is often half the real one, or less."]}, "run_times": {"this_property": ["r²SCAN+rVV10 single point with electric field gradients (20 atoms, 147 k-points, spin-polarised): 7.7 min on 16 vCPUs (Intel Xeon).", "r²SCAN+rVV10 single point (20 atoms, 147 k-points, spin-polarised): 12 min on 16 vCPUs (Intel Xeon).", "Together these used 5.2 vCPU-hours."]}}